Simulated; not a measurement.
{"formula": "Cr3Rh4Ir", "space_group": "I4/mmm", "property": "magnetocrystalline anisotropy and orbital moments", "method": {"name": "r²SCAN with spin–orbit coupling, in the projected form, by second variation, summed by tetrahedra", "program": "dft", "known_error": "On 20 ferromagnetic metals in our tests, given their measured structures and orders, it had the measured easy direction for 16 and the anisotropy constant within a factor of two for 10, but another order can reverse its sign. r²SCAN has no unique form for spins that can tilt. On 60 random magnets with small cells, in the DFT code but with smearing, older PAW data and coarser k-meshes, the spin–orbit part in its multicollinear form, which we trust less, differed from the projected form's by a median of 21%, and had the other sign for 6. In the projected form, second variation came within 10% of self-consistent runs for 56 of the 58 of those that had both."}, "notes": ["With so heavy an element, second variation can be a third off a self-consistent result.", "The anisotropy is for 0 K, and includes the dipolar energy. We haven't tested the orbital moments against measurements.", "The remaining notes are on the crystal's structure and ground state.", "r²SCAN puts the magnetic metals Cr, Fe and Co too low in energy beside many of their compounds, so one that has been made can seem unstable, most of all where that element is among its competing phases.", "r²SCAN can give a metal moments that are too large, or that the real one lacks, and can choose the wrong order.", "r²SCAN's large moments on Cr made several metals' volumes over 5% too large in our tests."], "values": {"anisotropy_constant_MJ_per_m3": -4.19, "anisotropy_energy_meV_per_magnetic_atom": -0.95, "easy_plane_at_right_angles_to": "c", "direction_is_clear_of_the_k_point_error": true, "orbital_moments_μB": {"spins along c": {"Cr1": 0.021, "Cr2": 0.001, "Rh": 0.018, "Ir": 0.138}, "spins along a": {"Cr1": 0.01, "Cr2": 0.018, "Rh": 0.023, "Ir": 0.119}}}, "structure": {"cell": {"a": 3.796, "c": 15.105}, "sites": [["Cr", "2a", 0, 0, 0], ["Cr", "4e", 0, 0, 0.2479], ["Rh", "8g", 0, 0.5, 0.125], ["Ir", "2b", 0, 0, 0.5]], "relaxed_in": "r²SCAN", "starting_structure": "a calculated one from the Alexandria database"}, "ground_state": {"method": "r²SCAN", "program": "dft", "energy_above_hull_meV_per_atom": 7, "magnetic_order": "antiferromagnetic"}, "notes_on_the_results": {"notes": ["In the calculated order, spins are opposed in all of the Cr2–Cr2 pairs at 2.69 Å and in none of the Cr1–Cr2 pairs at 3.74 Å. An element's sites are numbered as they come in the structure. The real crystal's pattern can be another.", "Spin–orbit coupling is added to the collinear state by second variation. In r²SCAN the spin moments within atomic spheres are Cr1 ±2.67, Cr2 ±2.85, Rh ±0.22, Ir ±0.54 μB. The magnetic atoms are taken to be those of Cr1 and Cr2.", "The spins lie in the plane at right angles to c. Along c they cost 0.95 meV per magnetic atom more, so K = −4.19 MJ/m³, to within about 0.25 from the k-points and how they are summed.", "In meV per magnetic atom, the energy along a less that along c is made of −0.91 from spin–orbit coupling in second variation with smearing, −0.08 from removing the smearing and +0.04 from the dipolar fields between the atoms (without a sample's shape). Half the change in each element's spin–orbit energy is Cr −0.02, Rh −0.44, Ir −0.51. That splits what two elements cause together equally between them, and would add up to the first part if second order were exact.", "Orbital moments are means over a site's atoms, projected on orthogonalised (Löwdin) atomic orbitals, in second variation, and positive where parallel to the atom's spin.", "The dipolar part is summed over the spin density of the run without spin–orbit coupling. It leaves out each atom's field on itself, taking an atom to be all the points that lie nearest to it.", "In its projected form, r²SCAN sees the spin density only along the direction that is being tested, so a tilt of the spins away from that direction has no exchange field.", "The finest k-mesh has 1,600 points. The directions' energies are summed on it by tetrahedra, which have no smearing but converge more slowly with the k-mesh. The density, the spin and orbital moments and the elements' shares have a Gaussian smearing of 0.1 eV. The PAW data and the cutoff, of 627 eV, are the defaults of the DFT code."]}, "run_times": {"this_property": ["r²SCAN single point (16 atoms, 200 k-points, spin-polarised): 18 s on 8 vCPUs (Intel Xeon).", "NumPy and SciPy, dipolar sum over the spin density: 6 s on 8 vCPUs (Intel Xeon).", "r²SCAN single point with force-theorem magnetic anisotropy, continued from the converged state (16 atoms, 200 k-points, 1,600-point k-mesh for the non-self-consistent bands, spin-polarised): 4.7 min on 8 vCPUs (Intel Xeon).", "Together these used 41 vCPU-minutes."]}}